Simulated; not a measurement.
{"formula": "Ru5AuGa6", "space_group": "Immm", "property": "Mössbauer parameters", "of": {"nucleus": "197Au"}, "method": {"name": "r²SCAN", "program": "dft", "known_error": "Those of linear gold(I) were 11 to 38% too small, and those of square-planar gold(III) up to 1.9 mm/s off, most of all where the measured one is near zero."}, "notes": ["Spin–orbit coupling is left out, which can move the gradients at and beside Au. In our tests it moved some heavy elements' by next to nothing, and Bi's in Bi₂Se₃ by over half.", "Where the asymmetry is near 1, the signs and Vzz's axis say little."], "structure": {"cell": {"a": 4.265, "b": 6.088, "c": 12.781}, "sites": [["Ru", "2a", 0, 0, 0], ["Ru", "4i", 0, 0, 0.3457], ["Ru", "4j", 0.5, 0, 0.1699], ["Au", "2d", 0.5, 0, 0.5], ["Ga", "4h", 0, 0.2726, 0.5], ["Ga", "8l", 0, 0.238, 0.1742]], "relaxed_in": "r²SCAN", "starting_structure": "a guess, made by putting other elements into another crystal's structure, and relaxing or resizing it with learned potentials"}, "values": {"sites": {"Au": {"isomer_shift_mm_per_s": null, "quadrupole_splitting_mm_per_s": -1.11, "Vzz_1e21_V_per_m2": -9.47, "asymmetry": 0.81, "Vzz_axis": "along a"}}}, "ground_state": {"method": "r²SCAN", "program": "dft", "energy_above_hull_meV_per_atom": 0, "magnetic_order": "none"}, "notes_on_the_results": {"notes": ["The parameters are for atoms at rest. Velocities are for the γ ray of 77.3 keV. The splitting has the sign of eQVzz, for the ground level's tabulated quadrupole moment Q of +547 mb (Stone, IAEA, INDC(NDS)-0833, 2021).", "At Au the isomer shift comes out as +1.78 mm/s.", "By Löwdin's projections in the DFT code, Au's d orbitals hold 9.53 electrons, and dxy + dx²−y² − (dxz + dyz)/2 − dz² is +0.01, with z along the axis of Vzz. These counts move charge from anions to cations, so they compare only between sites with like neighbours, and to about 0.03 electron. A positive imbalance makes Vzz more positive, but uneven p orbitals, which aren't counted, often outweigh it.", "The isomer shift is against a source in Pt, from the density at the nucleus by a straight line that is fitted to the measured shifts of 12 sites. It misses those by nearly a fifth of their range, so the shift isn't given as a value."]}, "run_times": {"this_property": ["r²SCAN single point with electric field gradients (12 atoms, 1,125 k-points): 2.6 min on 4 vCPUs (Intel Xeon).", "r²SCAN single point with electric field gradients on a coarser k-mesh as a check (12 atoms, 540 k-points): 40 s on 4 vCPUs (Intel Xeon).", "r²SCAN single point (12 atoms, 540 k-points): 45 s on 4 vCPUs (AMD EPYC).", "Together these used 16 vCPU-minutes."]}}